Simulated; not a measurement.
{"formula": "SrCaZnP2", "space_group": "Cmc2_1", "property": "point defect", "of": {"defect": "P vacancy", "site": ["P", "4a", 0, 0.4235, 0.7988]}, "method": {"name": "r²SCAN supercell at one k-point, searched from several starting structures in PBEsol, corrected for its size, and set against HSE06's band edges", "program": "VASP 6.6.1, with our DFT code for the band edges and the permittivity, and pydefect 0.10.1 for the correction", "known_error": "Seven anion vacancies' levels were 0.6 eV from measured ones on average; formation energies were 0.5 eV off for Schottky and Frenkel pairs, nearly all in halides, and a like calculation of neutral oxygen vacancies was 0.8 eV off."}, "caution": "Some of these results are doubtful; see the notes after them.", "values": {"host_band_gap_eV": 1.0, "stable_charges": [2, 1, 0], "further_charges_may_be_stable": true, "transition_levels": [{"charges": "+2/+1", "above_valence_band_eV": 0.15, "below_conduction_band_eV": 0.85}, {"charges": "+1/0", "above_valence_band_eV": null, "below_conduction_band_eV": null}], "formation_energy_with_fermi_level_at_valence_band_top_eV": {"+3": 0.45, "+2": 0.37, "+1": 0.52, "0": null}, "formation_energy_with_fermi_level_in_mid_gap_eV": 1.03, "growth_for_these_energies": {"favours_the_defect": "most", "chemical_potentials_from_elements_at_0_K_eV": {"P": -1.61}, "in_equilibrium_with": ["the phases into which the crystal would decompose, in its place", "solid Ca₂ZnP₂ (structure by analogy)", "solid Sr₂ZnP₂ from Alexandria", "solid Sr₄Zn₅₁ from the Materials Project", "solid SrCa₂P₂ from Alexandria"]}, "opposite_growth": {"chemical_potentials_from_elements_at_0_K_eV": {"P": -0.55}, "in_equilibrium_with": ["the phases into which the crystal would decompose, in its place", "solid Sr₂ZnP₂ from Alexandria", "solid SrP from the Materials Project", "solid SrZn₂P₂ from the Materials Project"], "adds_to_formation_energy_eV": 1.06}, "unpaired_electrons": {"+2": 1, "+1": 0}, "capture_of_a_carrier": {"charge_before": 2, "captures": "electron", "zero_phonon_line_eV": 0.85, "relaxation_energy_eV": 0.61, "mean_phonon_energy_meV": 12, "huang_rhys_factor": 53.1, "classical_barrier_to_nonradiative_capture_eV": 0.02, "emission_peak_if_radiative_eV": null, "emission_width_at_300_K_eV": null}}, "structure": {"cell": {"a": 4.075, "b": 16.369, "c": 7.348}, "sites": [["Sr", "4a", 0, 0.0315, 0], ["Ca", "4a", 0, 0.2065, 0.33], ["Zn", "4a", 0, 0.3789, 0.1061], ["P", "4a", 0, 0.171, 0.7285], ["P", "4a", 0, 0.4235, 0.7988]], "relaxed_in": "r²SCAN", "starting_structure": "a calculated one, made by putting other elements into a structure from the Materials Project or the Crystallography Open Database and relaxing it with the learned potential PET-OMat"}, "ground_state": {"method": "r²SCAN", "program": "our DFT code", "energy_above_hull_meV_per_atom": 62, "magnetic_order": "none"}, "notes_on_the_results": {"notes": ["Charges from +3 to +1 were calculated, in a supercell of 50 atoms whose images lie 11.0 Å apart. There, at one mean-value k-point, away from Γ, VASP relaxed seven defect structures with PBEsol, and then, with r²SCAN, the best at each charge that the defect held. A relaxation stops, often at its first step in the second functional, once it is predicted to gain under 4 meV more in the first or 8 meV in the second, and that gain is counted. One that runs out of steps may have up to 50 meV left. The size correction (after Kumagai and Oba) uses a static permittivity of 15.1 to 17.3 by axis. Of two sites it is on the one that is lowest at a charge of +3, by 0.50 eV in PBEsol. Its other charges were started only there, and on another site its levels may differ.", "Aligned by the mean electrostatic potential, HSE06's valence-band top lies 0.29 eV below r²SCAN's, and its conduction-band bottom 0.11 eV above r²SCAN's, whose gap is 0.60 eV with the supercell's settings. Unless it is said below, a deep level stays put while those edges move, so its depth changes by that edge's shift.", "The level (+1/0) isn't settled: at a charge of 0, its electron might trap itself in so polar a crystal, and no distortion that would trap it was calculated. It isn't known whether the defect can turn negative.", "At a charge of +2, with one unpaired electron and 53% of the atoms' spin on two Zn, four Sr, one Ca and one P, its nearest Zn (at first 2.37 Å away) moves about 0.55 Å outwards. At a charge of +1, its nearest Zn (at first 2.37 Å away) moves about 0.2 Å inwards.", "These energies put the crystal 29 meV per atom above its competing phases of other formulas, which is within the functional's error, so it is taken as level with them, which narrows the chemical potentials' range or fixes them.", "At a charge of +2 the defect can capture an electron from the conduction-band bottom, which frees 0.85 eV. The atoms then move, by 8.8 amu^½ Å in mass-weighted distance, and give 0.61 eV to phonons, so the emission peaks at 0.24 eV. Of that relaxation, 0.11 eV is the correction for the cell's size, mostly for the ions' polarisation beyond it. The motion and its forces are only those within the cell. By the forces that set off that motion, the phonons' mean energy is 12 meV, and so the Huang–Rhys factor is 53. That makes the band 0.20 eV wide at half its height in the cold, and 0.42 eV at 300 K. The two states' parabolas cross 0.02 eV up, which is the classical barrier to capture without light. Any error in HSE06's gap passes into these energies. Stiff modes rule the phonons' mean energy, so the Huang–Rhys factor is a lower bound. By these energies so much of what the capture frees goes to phonons that it would hardly give light, so its peak and width are only for information. In our tests in GaN, this method's emission peaks were 0.15 to 0.9 eV too low.", "That near the valence-band top, and at so high a charge, (+2/+1) may not lie in the gap at all, given the error of the correction for the cell's size.", "These further numbers aren't settled. With a calculated band mass of 0.54 free-electron masses, a hydrogen-like model would bind the electron at a charge of 0 by roughly 0.029 eV.", "These numbers aren't settled, and are only for information. With the Fermi level at the valence-band top, the formation energy came out at 1.50 eV or less at a charge of 0. A bound isn't a run's energy, but that of the next charge with a weakly bound carrier added.", "At a charge of +3, where it isn't stable, the last carriers may be the band's own, which only so small a cell holds near the defect. The level (+2/+1) lies inside r²SCAN's own valence band, and would leave the gap if it moved with that edge to HSE06's.", "The remaining notes are on the crystal's structure and ground state.", "The crystal lies 62 meV per atom above another structure of this formula, one from OQMD in space group Cmc2_1 too but with its atoms arranged differently.", "At its size, the gap in r²SCAN is typically 20 to 40% too narrow, by our tests, and can be under half the real one."]}, "run_times": {"this_property": ["Our DFT code, r²SCAN single point (10 atoms, 48 k-points): 10 s on 4 vCPUs (AMD EPYC).", "Our DFT code, HSE06 single point with band energies (10 atoms, 80 k-points, bands at 2 k-points): 1.7 min on 16 vCPUs (AMD EPYC).", "Our DFT code, r²SCAN single point with band energies (10 atoms, 80 k-points, bands at 4 k-points): 14 s on 4 vCPUs (AMD EPYC).", "Our DFT code, r²SCAN DFPT Γ-point phonons, permittivity and Born charges with their ground state (10 atoms, 120 k-points, 630-point k-mesh for the density and further k-points of its own for the field's response): 1.8 min on 16 vCPUs (AMD EPYC).", "pydefect, finite-size charge corrections, 12 runs: 2 to 3 s each on 4 vCPUs, summing to 28 s.", "Its runs, timed or not, include those on the perfect crystal, and any on an element, but not those behind its hull of competing phases."]}}